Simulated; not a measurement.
{"formula": "Pd6InBi", "space_group": "P4/mmm", "property": "relaxed structure and formation energy", "method": {"name": "r²SCAN", "program": "dft", "known_error": "On alloys and other crystals with few anions or none in our tests, it missed measured formation enthalpies by 0.05 eV per atom and volumes by 1.5% on average. Its competing phases and elements may have used any of our builds. Put on one zero, their energies agreed within 0.13 meV per atom in nine of ten, but about one magnetic run in fifty ended in another state."}, "notes": ["A learned potential took the relaxation's first steps, and DFT finished it. No distortion of lower symmetry was looked for, except any that an order of spins or orbitals brings, so the crystal may be unstable against one.", "The values with spin–orbit coupling rest on a further run, with no atom moved. All the others leave it out. In our tests on four compounds of Pb, formation energies lay 0.12 eV per atom below measured enthalpies on average without the coupling, and 0.03 below with it.", "The hull is built from a list of measured and predicted phases of these elements, in the same method. Most of those were relaxed by a learned potential and then loosely by DFT, which in a few left the potential's cell as it was.", "In our tests the cohesive energies of 22 transition metals missed by 0.4 eV per atom on average, and a compound carries its elements' errors in proportion.", "Without spin–orbit coupling, which lowers free atoms of Tl, Pb, Bi and Po, the cohesive energy is too high.", "The states at the Fermi level are averaged over about 0.1 eV.", "A label such as Pd1 counts that element's sites, in the structure's order.", "The formation energy is relative to fcc Pd (ferromagnetic in r²SCAN, unlike the real metal; the moments lower that metal by about 10 meV per Pd atom), tetragonal In and rhombohedral Bi.", "Our list of phases has no other structure of this formula, so none was compared."], "values": {"formation_energy_eV_per_atom": -0.388, "energy_above_hull_meV_per_atom": 0, "cohesive_energy_eV_per_atom": 4.05, "band_gap_eV": 0.0, "states_at_fermi_level_per_eV_per_atom": 0.16, "unenhanced_sommerfeld_coefficient_mJ_per_K2_per_mol_of_atoms": 0.37, "density_g_per_cm3": 12.07, "volume_Å3_per_atom": 16.55, "magnetic_order": "none", "formation_energy_with_spin_orbit_eV_per_atom": -0.359, "band_gap_with_spin_orbit_eV": 0.0, "states_at_fermi_level_with_spin_orbit_per_eV_per_atom": 0.16, "dimensions_of_bonding": 3, "is_polar": false, "nearest_neighbours_Å": {"Pd–In": 2.83, "Pd–Pd": 2.83, "Pd–Bi": 2.86}, "neighbours": {"Pd1": "8 Pd at 2.83 Å and 4 In at 2.86 Å [cuboctahedron]", "Pd2": "4 Bi at 2.86 Å and 8 Pd at 2.89 Å [cuboctahedron]", "Pd3": "8 Pd (2 at 2.83, 4 at 2.86 and 2 at 2.89 Å), 2 In at 2.83 Å and 2 Bi at 2.89 Å [cuboctahedron]", "In": "12 Pd (8 at 2.83 and 4 at 2.86 Å) [cuboctahedron]", "Bi": "12 Pd (4 at 2.86 and 8 at 2.89 Å) [cuboctahedron]"}, "lowest_mixture_of_other_formulas": [{"formula": "Pd9InBi2", "space_group": "P4/mmm", "share_of_atoms": 0.75, "formation_energy_eV_per_atom": -0.334, "structure_is_from": "Alexandria"}, {"formula": "Pd3In", "space_group": "I4/mmm", "share_of_atoms": 0.25, "formation_energy_eV_per_atom": -0.503, "structure_is_from": "the Materials Project"}], "energy_above_that_mixture_meV_per_atom": -11}, "structure": {"cell": {"a": 4.043, "c": 8.1}, "sites": [["Pd", "1a", 0, 0, 0], ["Pd", "1b", 0, 0, 0.5], ["Pd", "4i", 0, 0.5, 0.2443], ["In", "1c", 0.5, 0.5, 0], ["Bi", "1d", 0.5, 0.5, 0.5]], "relaxed_in": "r²SCAN", "before_relaxation": {"source": "a calculated one from the Alexandria database", "space_group": "P4/mmm", "cell": {"a": 4.078, "c": 8.198}, "sites": [["Pd", "1a", 0, 0, 0], ["Pd", "1b", 0, 0, 0.5], ["Pd", "4i", 0, 0.5, 0.2448], ["In", "1c", 0.5, 0.5, 0], ["Bi", "1d", 0.5, 0.5, 0.5]]}}, "notes_on_the_results": {"notes": ["The relaxed crystal is itself among the listed phases, one from Alexandria.", "No lower state came from starting with parallel spins.", "Its electrons could fill whole bands, but these overlap the next by at least 0.98 eV."]}, "run_times": {"relaxation_and_ground_state": ["The learned potential PET-MAD, first guess at the structure, which DFT may not use (8 atoms): 16 s on 4 vCPUs (AMD EPYC).", "r²SCAN single point, 5 runs (8 atoms): from 8 s (216 k-points, light settings) to 16 s (648 k-points) on 4 vCPUs (AMD EPYC), summing to 60 s.", "r²SCAN relaxation (8 atoms, 294 k-points, 5 steps): 14 s on 4 vCPUs (AMD EPYC).", "r²SCAN single point with band energies (8 atoms, 384 k-points, bands at 160 k-points): 22 s on 4 vCPUs (AMD EPYC).", "r²SCAN single point with density of states (8 atoms, 128 k-points, 1,024-point k-mesh for the density of states): 16 s on 4 vCPUs (AMD EPYC).", "r²SCAN+SOC single point with density of states (8 atoms, 128 k-points, 1,024-point k-mesh for the density of states): 15 s on 16 vCPUs (AMD EPYC).", "Together these used 13 vCPU-minutes."]}}